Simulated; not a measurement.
{"formula": "Zn2Sc2O5", "space_group": "R3m", "property": "vacancy", "of": {"defect": "O vacancy", "site": ["O", "3a", 0, 0, 0.4765], "charge": 0}, "method": {"name": "r²SCAN supercell, relaxed in a fixed cell", "program": "dft", "known_error": "In 25 pure metals the vacancy's energy was 0.3 eV from the measured one on average and up to 1.1 eV off, and O's in twelve oxides 0.8 eV and up to 1.9; no alloy or metallic compound was checked, and of magnetic compounds only two oxides, whose O vacancies were 0.3 and 0.9 eV too high."}, "notes": ["It is in a supercell of 81 atoms that repeats every 10.0 Å.", "In the compound the chemical potential of O is at most its element's, and wherever it is lower, the vacancy costs less by as much.", "Only the neutral defect was calculated, though in a crystal with a gap a charged one may cost less.", "An element's sites are numbered in the order in which the structure lists them.", "The remaining notes are on the crystal's structure and ground state.", "The gap in r²SCAN is typically 20 to 30% too narrow, by our tests."], "structure": {"cell": {"a": 3.341, "c": 34.065}, "sites": [["Zn", "3a", 0, 0, 0], ["Zn", "3a", 0, 0, 0.1607], ["Sc", "3a", 0, 0, 0.4138], ["Sc", "3a", 0, 0, 0.5801], ["O", "3a", 0, 0, 0.0808], ["O", "3a", 0, 0, 0.2181], ["O", "3a", 0, 0, 0.3516], ["O", "3a", 0, 0, 0.4765], ["O", "3a", 0, 0, 0.9427]], "relaxed_in": "r²SCAN", "starting_structure": "a calculated one from the Alexandria database"}, "values": {"formation_energy_with_its_atom_put_in_its_element_eV": 4.71, "the_same_with_no_atom_moved_eV": 5.22, "element_as": "O₂ molecules", "change_of_net_moment_muB": 0.0}, "ground_state": {"method": "r²SCAN", "program": "dft", "energy_above_hull_meV_per_atom": 106, "magnetic_order": "none"}, "notes_on_the_results": {"notes": ["Of the sites that DFT relaxed, the cheapest is O4.", "Relaxing moves the nearest atoms: 3 Zn by 0.26 Å inwards; 1 Sc by 0.51 Å outwards. The distances that shorten by 0.4 Å or more, to under 3.6 Å, are 3 Zn–Zn from 3.34 to 2.87 Å.", "The crystal's gap in r²SCAN is 3.04 eV, and the vacancy leaves 2.0 electrons in it, about 1.0 eV above the valence band.", "A learned potential (PET-OMat) gave DFT its first guesses, and found no other low minimum by pushing the atoms around this vacancy. From the undistorted crystal, DFT reached the same energy. Also relaxed: O3, 0.04 eV higher (its largest move is Sc's 0.52 Å, its shortest new contact is Zn–Zn at 2.88 Å and its highest filled level lies about 1.1 eV above the valence band); O5, 0.71 eV higher (its largest move is Zn's 0.47 Å and its highest filled level lies about 1.5 eV above the valence band); O2, 0.78 eV higher (its largest move is Zn's 0.49 Å and its highest filled level lies about 1.5 eV above the valence band). A further site was relaxed only with that potential, which puts O1 higher, though it can misrank them."]}, "run_times": {"this_property": ["The learned potential PET-OMat, relaxations of a supercell with a vacancy (80 atoms, 5 defect positions): 49 s on 16 vCPUs (Intel Xeon).", "r²SCAN relaxation in a fixed cell, 4 runs (80 atoms, 9 k-points): from 2.1 min (9 steps) to 3.2 min (5 steps) on 4 vCPUs, summing to 11 min.", "r²SCAN relaxation in a fixed cell, 5 runs (9 k-points): from 30 s (80 atoms, 5 steps) to 44 s (80 atoms, 8 steps) on 16 vCPUs, summing to 3.0 min.", "r²SCAN relaxation in a fixed cell, 2 runs (80 atoms, 9 k-points): 4 s (7 steps) and 5 s (9 steps) on one H100 GPU.", "r²SCAN single point, 21 runs: from 7 s (9 atoms, 81 k-points) to 3.6 min (80 atoms, 9 k-points, spin-polarised) on 4 vCPUs, summing to 39 min.", "r²SCAN single point, 5 runs (80 atoms, 9 k-points, spin-polarised): 24 to 58 s each on 16 vCPUs, summing to 3.3 min.", "r²SCAN single point, 2 runs (80 atoms, 9 k-points): 3 s and 4 s (spin-polarised) on one H100 GPU.", "Together these used 5.2 vCPU-hours and 17 s of an H100.", "Its runs, timed or not, include those on the perfect crystal, but not any shared ones behind its element's energy."]}}